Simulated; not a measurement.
{"formula": "GaAlP2", "space_group": "P-4m2", "property": "Seebeck coefficient against doping and temperature", "of": {"carriers": "holes"}, "method": {"name": "Boltzmann equation at a constant relaxation time, on HSE06's bands with spin–orbit coupling, as our own script fitted them to its levels and r²SCAN's", "program": "The DFT code and BoltzTraP2 26.3.1"}, "notes": ["BoltzTraP2 interpolated the bands from 381 k-points that symmetry leaves distinct, and misses further points near the edges by about 1 meV.", "Each mass is that of one parabolic band with as many holes and the same conductivity or Seebeck coefficient.", "The values without an axis are for grains of all orientations side by side.", "While one sign of carrier conducts, the coefficient depends on how the relaxation time changes with energy, and not on its length. The second set of values has scattering in proportion to the density of states, which in doped crystals missed measurements by more, nearly always falling short, and sometimes had the wrong sign.", "The highest power factor is sought among the dopings of 10¹⁷ to 10²¹ per cm³ that give the coefficient the carriers' own sign, and leave the Fermi level within 0.5 eV of the gap.", "Doping only moves the Fermi level in the static crystal's bands, which is crude at 10²¹ per cm³. Phonon drag and polarons are left out, and whether the crystal can be so doped or so heated isn't calculated.", "The remaining notes are on the crystal's structure and ground state.", "The gap in r²SCAN is typically 20 to 30% too narrow, by our tests."], "caution": "Some of these results are doubtful; see the notes after them.", "structure": {"cell": {"a": 3.867, "c": 5.464}, "sites": [["Ga", "1a", 0, 0, 0], ["Al", "1c", 0.5, 0.5, 0.5], ["P", "2g", 0, 0.5, 0.2501]], "relaxed_in": "r²SCAN", "starting_structure": "a calculated one from the Materials Project"}, "values": {"net_doping_per_cm3": [1e+18, 1e+19, 1e+20, 1e+21], "seebeck_coefficient_microvolt_per_K": {"300 K": [544, 349, 175, 52], "600 K": [652, 454, 262, 98], "900 K": [707, 509, 313, 135]}, "seebeck_coefficient_with_scattering_by_density_of_states_microvolt_per_K": {"300 K": [431, 246, 112, 34], "600 K": [573, 377, 199, 67], "900 K": [642, 445, 255, 96]}, "seebeck_coefficient_by_axis_microvolt_per_K": {"a": {"300 K": [541, 347, 173, 52], "600 K": [650, 453, 261, 98], "900 K": [706, 508, 313, 135]}, "c": {"300 K": [550, 355, 179, 52], "600 K": [655, 457, 264, 97], "900 K": [708, 510, 314, 134]}}, "conductivity_over_relaxation_time_1e18_per_ohm_m_s": {"300 K": [0.049, 0.49, 4.9, 50], "600 K": [0.049, 0.49, 4.9, 49], "900 K": [0.049, 0.49, 4.9, 48]}, "conductivity_over_relaxation_time_by_axis_1e18_per_ohm_m_s": {"a": {"300 K": [0.05, 0.5, 5.0, 50], "600 K": [0.05, 0.5, 5.0, 50], "900 K": [0.049, 0.49, 4.9, 49]}, "c": {"300 K": [0.046, 0.46, 4.7, 50], "600 K": [0.048, 0.48, 4.8, 49], "900 K": [0.048, 0.48, 4.8, 48]}}, "fermi_level_below_the_valence_band_top_eV": {"300 K": [-0.08, -0.02, 0.06, 0.23], "600 K": [-0.24, -0.12, 0.01, 0.22], "900 K": [-0.41, -0.24, -0.05, 0.21]}, "conductivity_mass_in_electron_masses": {"300 K": [0.58, 0.58, 0.58, 0.56], "600 K": [0.57, 0.57, 0.57, 0.57], "900 K": [0.57, 0.57, 0.57, 0.58]}, "seebeck_mass_in_electron_masses": {"300 K": [1.5, 1.5, 1.7, 1.8], "600 K": [1.7, 1.7, 1.7, 1.7], "900 K": [1.7, 1.7, 1.8, 1.8]}, "highest_power_factor_over_relaxation_time_1e10_W_per_m_K2_s": {"300 K": 18, "600 K": 50, "900 K": 88}, "doping_at_that_power_factor_per_cm3": {"300 K": 3e+20, "600 K": 6e+20, "900 K": 9e+20}, "seebeck_coefficient_at_that_power_factor_microvolt_per_K": {"300 K": 102, "600 K": 134, "900 K": 140}, "gap_of_these_bands_eV": 2.25}, "ground_state": {"method": "r²SCAN", "program": "dft", "energy_above_hull_meV_per_atom": 4, "magnetic_order": "none"}, "notes_on_the_results": {"notes": ["The bands are r²SCAN's, corrected by a fit to HSE06's own levels at 63 k-points. Near the edges the fit misses a point that is left out of it by about 5 meV, on average.", "The bands have a gap of 2.25 eV, against a gap of 1.86 eV in r²SCAN with spin–orbit coupling.", "Within 0.3 eV of their top, the valence bands have maxima at Γ (one valley), at Γ (one valley, 0.02 eV lower) and at Γ (one valley, 0.10 eV lower)."], "on_the_method": {"known_error": "In our only tests with gaps over 1 eV in r²SCAN, on three oxides and TiCoSb, whose gaps reach 2.2 eV, it fell short of all 14 measured coefficients, typically by a third."}}, "run_times": {"this_property": ["r²SCAN+SOC single point with band energies, 6 runs (4 atoms, 108 k-points): from 5 s (bands at 4 k-points) to 14 s (bands at 60 k-points) on 4 vCPUs (AMD EPYC), summing to 49 s.", "r²SCAN+SOC single point with band energies, 2 runs (4 atoms, 108 k-points): 12 s (bands at 154 k-points) and 12 s (bands at 214 k-points) on 16 vCPUs (AMD EPYC).", "Gaussian-process model of a hybrid's correction to the bands, 3 runs: 2 s each on 4 vCPUs (AMD EPYC), summing to 6 s.", "HSE06+SOC single point with band energies, 2 runs (4 atoms, 64 k-points, light settings): 42 s (bands at 20 k-points) and 47 s (bands at 28 k-points) on 16 vCPUs (AMD EPYC).", "BoltzTraP2, band interpolation and Boltzmann transport (4 atoms, 16 bands, 381 irreducible k-points): 38 s on 4 vCPUs (AMD EPYC).", "BoltzTraP2, band interpolation and search for valleys (4 atoms, 16 bands, 381 irreducible k-points): 39 s on 4 vCPUs (AMD EPYC).", "Together these used 39 vCPU-minutes."]}}